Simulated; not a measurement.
{"formula": "Mg8V5O16", "space_group": "P1", "property": "altermagnetism and spin splitting", "method": {"name": "r²SCAN+U (U = 1 eV on V)", "program": "dft", "known_error": "Its classing of a given order agreed with a second analysis for all 137 antiferromagnets in our tests, so it is as sure as the calculated order and structure."}, "notes": ["These values belong to the calculated collinear order, which may well not be the real one, and another order would have others.", "The remaining notes are on the crystal's structure and ground state.", "In our tests on oxides, the gap in r²SCAN with a U missed measured ones by 0.5 eV on average, and was about as often too wide as too narrow.", "r²SCAN+U can choose the wrong magnetic order, or give one to a crystal that really has none."], "caution": "The crystal's structure or ground state is in some doubt; see the notes after the results.", "structure": {"cell": {"a": 5.954, "b": 5.962, "c": 10.108, "alpha": 73.96, "beta": 73.41, "gamma": 60.03}, "sites": [["Mg", "1a", 0, 0, 0], ["Mg", "1a", 0.0044, 0.4961, -0.0018], ["Mg", "1a", 0.2471, 0.2569, 0.2537], ["Mg", "1a", 0.3092, 0.3134, 0.5718], ["Mg", "1a", 0.4988, 0.5007, 1.0001], ["Mg", "1a", 0.5026, 0.9949, 0.0019], ["Mg", "1a", 0.6827, 0.6863, 0.4312], ["Mg", "1a", 0.7477, 0.7479, 0.747], ["V", "1a", -0.0041, 0.0006, 0.4975], ["V", "1a", 0.2422, 0.7433, 0.2563], ["V", "1a", 0.2612, 0.7476, 0.7459], ["V", "1a", 0.7363, 0.2589, 0.2487], ["V", "1a", 0.7473, 0.2571, 0.7514], ["O", "1a", 0.103, 0.1146, 0.6259], ["O", "1a", 0.128, 0.1206, 0.1256], ["O", "1a", 0.1118, 0.6636, 0.6261], ["O", "1a", 0.1408, 0.6276, 0.1256], ["O", "1a", 0.3324, 0.8933, 0.3754], ["O", "1a", 0.3762, 0.8554, 0.8775], ["O", "1a", 0.3895, 0.3712, 0.8752], ["O", "1a", 0.3649, 0.4, 0.3653], ["O", "1a", 0.6105, 0.6247, 0.6363], ["O", "1a", 0.622, 0.613, 0.127], ["O", "1a", 0.6201, 0.143, 0.1251], ["O", "1a", 0.6634, 0.1128, 0.6239], ["O", "1a", 0.8606, 0.3747, 0.8752], ["O", "1a", 0.8803, 0.8682, 0.8767], ["O", "1a", 0.8808, 0.3408, 0.3732], ["O", "1a", 0.8709, 0.9022, 0.3731]], "relaxed_in": "r²SCAN+U (U = 1 eV on V)", "starting_structure": "a calculated one from the Materials Project"}, "values": {"is_altermagnet": false, "largest_spin_moment_within_a_sphere_μB": 1.5}, "ground_state": {"method": "r²SCAN+U", "program": "dft", "energy_above_hull_meV_per_atom": 44, "magnetic_order": "antiferromagnetic", "kind_of_order_is_decided_in_this_method": false}, "notes_on_the_results": {"notes": ["In the calculated order, spins are parallel out to 2.87 Å, and opposed in all of the V3–V5 pairs at 2.91 Å and in all of the V2–V4 pairs at 2.92 Å. An element's sites are numbered as they come in the structure. The real crystal's pattern can be another.", "It isn't an altermagnet, since a translation takes one spin's atoms to the other's, which makes the two spins' bands the same at every k-point. None of the orders that were searched is one.", "The remaining notes are on the crystal's structure and ground state.", "The magnetic order is undecided, since the lowest states are too close to rank with confidence."]}}